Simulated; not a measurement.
{"formula": "KCuZrSe3", "space_group": "Cmcm", "property": "point defect", "of": {"defect": "interstitial H"}, "method": {"name": "HSE06 supercell at one k-point, with the atoms held where r²SCAN left them after a search in PBEsol, and corrected for its size", "program": "VASP 6.6.1, with our DFT code for the band gap and the permittivities, our DFT code for the step to the valence-band top, and pydefect 0.10.1 for the correction", "known_error": "Hydrogen's levels were 0.09 eV from measured ones on average in eight semiconductors. Any check of this hybrid's levels against measurement, here or in the notes, used r²SCAN's step from the supercell's highest filled level to the valence-band top. None was repeated with the hybrid's own step, which is used here. That step is calculated in our DFT code, and is taken to be the same in VASP."}, "notes": ["Charges from +1 to −1 were calculated, in a supercell of 60 atoms whose images lie 10.2 Å apart. There, at one mean-value k-point, away from Γ, VASP relaxed 13 defect structures with PBEsol, and then, with r²SCAN, the best at each charge that the defect held. A relaxation stops, often at its first step in the second functional, once it is predicted to gain under 4 meV more in the first or 8 meV in the second, and that gain is counted. One that runs out of steps may have up to 50 meV left. The size correction (after Kumagai and Oba) uses a static permittivity of 8 to 137 by axis, from our DFT code's perturbation theory with r²SCAN. That functional gives this crystal a direct gap of only 0.51 eV, so the permittivity is a rough one, from a coarse k-mesh that avoids the points of high symmetry.", "Only its likeliest places were calculated, so a lower one may have been missed. Only the nearest neighbours are listed, so longer bonds may be left out.", "The remaining notes are on the crystal's structure and ground state.", "r²SCAN puts Cu's and Ag's filled d levels too high, so such a compound's gap is typically 0.6 to 1.1 eV too narrow, and can close."], "values": {"host_band_gap_eV": 1.01, "stable_charges": [1, -1], "transition_levels": [{"charges": "+1/-1", "above_valence_band_eV": 0.63, "below_conduction_band_eV": 0.39}]}, "structure": {"cell": {"a": 3.898, "b": 14.682, "c": 10.206}, "sites": [["K", "4c", 0, 0.2519, 0.25], ["Cu", "4c", 0, 0.5328, 0.25], ["Zr", "4a", 0, 0, 0], ["Se", "4c", 0, 0.9328, 0.25], ["Se", "8f", 0, 0.3765, 0.5541]], "relaxed_in": "r²SCAN", "starting_structure": "a calculated one from the Materials Project"}, "ground_state": {"method": "r²SCAN", "program": "our DFT code", "energy_above_hull_meV_per_atom": 0, "magnetic_order": "none"}, "notes_on_the_results": {"notes": ["VASP then ran HSE06 on two of the defect's structures and on the perfect cell, with the atoms held. Those are the states that were stable in r²SCAN or might become so, and the hybrid hasn't tested any other charge. The valence-band top is the perfect cell's highest level, moved by HSE06's own step from its k-point to the true top, and the gap of 1.0 eV is HSE06's by our DFT code. The step from the perfect cell's highest filled level to the valence-band top is 0.18 eV, by two HSE06 runs in our DFT code on r²SCAN's structures: the perfect supercell at its one k-point, and the crystal's own cell on a k-mesh. Having only one k-point shifts that level, usually downwards through the exact exchange, and counting the step from it cancels that error.", "As the Fermi level rises through the gap, the defect's charge goes from +1 to −1. (+1/−1) lies 0.63 eV above the valence-band top and 0.39 eV below the conduction-band bottom. It takes more than one electron at once (negative U), and there the charge 0 lies 0.38 eV higher by a hydrogen-like estimate.", "Counting from the valence-band top, the study from r²SCAN's energies, in the same gap, has (+1/−1) at 0.65 eV.", "At a charge of +1, it has 1 Se at 1.55 Å and 1 Cu at 1.77 Å. At a charge of −1, it has 1 Zr at 1.84 Å."]}, "run_times": {"this_property": ["Our DFT code, r²SCAN single point (12 atoms, 48 k-points): 15 s on 4 vCPUs (Intel Xeon Platinum 8488C).", "Our DFT code, HSE06 single point with band energies (12 atoms, 81 k-points, bands at 3 k-points): 5.0 min on 16 vCPUs (Intel Xeon).", "Our DFT code, r²SCAN single point with band energies (12 atoms, 81 k-points, bands at 4 k-points): 9 s on 4 vCPUs (AMD EPYC).", "Our DFT code, r²SCAN DFPT permittivity and Born charges with their ground state (12 atoms, 48 k-points): 2.6 min on 16 vCPUs (AMD EPYC).", "Our DFT code, r²SCAN DFPT Γ-point phonons with their ground state (12 atoms, 48 k-points): 41 min on 16 vCPUs (Intel Xeon).", "pydefect, finite-size charge corrections, 15 runs: 3 to 4 s each on 4 vCPUs, summing to 53 s.", "Our DFT code, HSE06 single point of the perfect supercell for the step to the valence-band top (60 atoms, 1 k-point): 50 s on 16 vCPUs (Intel Xeon).", "Our DFT code, HSE06 single point with band edges for the step to the valence-band top (12 atoms, 84 k-points): 51 s on 16 vCPUs (Intel Xeon).", "Its runs, timed or not, include those on the perfect crystal, and the semilocal search for the defect's structures."]}}